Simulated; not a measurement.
{"formula": "MgHgCd2Se4", "space_group": "I-42m", "property": "large polarons", "method": {"name": "r²SCAN+rVV10, by Fröhlich's model and Feynman's solution of it, from the band masses, the Born charges and the vibrations at Γ, with the response to a field in r²SCAN", "program": "dft", "known_error": "In our tests on six simple semiconductors and halides, the electrons' coupling lay within 20% of the value that follows from measurements in five (listed by Devreese, arXiv:cond-mat/0004497) and was half of it in CuCl (whose measured phonon we took from memory), and holes, edges of d or f bands and compounds of Pb, Bi or Po weren't tested."}, "notes": ["Spin–orbit coupling is left out. Where an edge is made of the levels of Hg or Se, other than s levels, it can change that carrier's mass severalfold, and the other values change with the mass.", "Masses are in electron masses, at the polar phonons' energy from each band edge, and α is the Fröhlich coupling. The model leaves out short-range forces, which can trap a carrier whatever its α.", "The remaining notes are on the crystal's structure and ground state.", "Without spin–orbit coupling, a narrow gap in r²SCAN+rVV10 of a compound of Sb, Te, Hg or Tl can be too wide as well as too narrow.", "With spin–orbit coupling a gap in r²SCAN+rVV10 is usually too narrow, so it needn't be nearer the real one than the gap without."], "caution": "Some of these results are doubtful; see the notes after them.", "structure": {"cell": {"a": 6.058, "c": 12.169}, "sites": [["Mg", "2a", 0, 0, 0], ["Hg", "2b", 0, 0, 0.5], ["Cd", "4d", 0, 0.5, 0.25], ["Se", "8i", 0.2423, 0.2423, 0.1232]], "relaxed_in": "r²SCAN+rVV10", "starting_structure": "a calculated one from the Alexandria database"}, "values": {"electron_frohlich_coupling": 0.578, "electron_polaron_binding_meV": 12, "electron_polaron_mass_m_e": 0.13, "hole_frohlich_coupling": 1.48, "hole_polaron_binding_meV": 31, "hole_polaron_mass_m_e": null, "mean_longitudinal_polar_phonon_meV": 20}, "ground_state": {"method": "r²SCAN+rVV10", "program": "dft", "energy_above_hull_meV_per_atom": 18, "magnetic_order": "none"}, "notes_on_the_results": {"notes": ["ε∞ is 6.51 and ε₀ is 11.1, and 1/ε∞ − 1/ε₀, as a mean over directions, is 0.0634. The longitudinal polar modes that screen most lie between 6 and 37 meV. One mean stands for them only roughly.", "Electrons, at Γ: the conductivity mass is 0.11, and α uses ⟨√m⟩² = 0.11. Summed over the polar modes, α is 0.58, and with a mean phonon of 20 meV the length √(ħ/2mω) is 40.9 Å. The polaron is bound by 11.8 meV, and its mass is 0.13.", "Holes, at Γ: the conductivity mass is 0.85, and α uses ⟨√m⟩² = 0.74, over 3 bands. Summed over the polar modes, α is 1.48, and with a mean phonon of 20 meV the length √(ħ/2mω) is 15.9 Å. The polaron is bound by 30.6 meV, and its mass is 1.1. By direction and band, the masses run from about 0.11 to 2.4 or more, so one mass stands for them only roughly. The band is no ellipsoid, and by a rough estimate its warping could change the polaron's mass by over a fifth. So the polaron's mass counts as no value.", "Each band within 0.12 eV of an edge is calculated out to 0.4 Å⁻¹ from it, and interpolated smoothly between the calculated directions. The conductivity mass is from the carriers' mean squared speed in those bands, by Boltzmann's weights. Their kT is set to two fifths of the phonons' energy, so that a parabolic band's current would be carried at that energy.", "For the coupling and the range of masses, a band is taken as a parabola in each direction, which understates α and the polaron's mass where it flattens further out. Where it doesn't reach the phonons' energy, the parabola is fitted where it comes nearest to that, and is rough. In the coupling, a split-off band counts by its Boltzmann factor at 300 K, or is left out if it's over 0.04 eV away and flat in some direction. A polaron's mass is the conductivity mass times the factor that Feynman's whole solution gives for the ellipsoid that best fits its band.", "With so narrow a calculated gap, ε∞ and a light band's mass can be far off, and the polarons' values with them."]}, "run_times": {"this_property": ["r²SCAN+rVV10 finite-difference Γ-point phonons with their ground state (8 atoms, 5×5×5 k-mesh): 3.1 min on 16 vCPUs (AMD EPYC).", "r²SCAN DFPT permittivity and Born charges with their ground state (8 atoms, 5×5×5 k-mesh, 10×10×10 k-mesh for the field's response in a reduced basis): 3.2 min on 16 vCPUs (AMD EPYC).", "r²SCAN+rVV10 single point with band energies (8 atoms, 75 k-points, bands at 49 k-points): 54 s on 4 vCPUs (Intel Xeon).", "Together these used 1.7 vCPU-hours."]}}